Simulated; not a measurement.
{"formula": "CuInO2", "space_group": "R-3m", "property": "the optical frequencies, with the atoms that move in each", "method": {"name": "lattice dynamics at Γ, starting from the crystal as relaxed in PBE", "program": "our DFT code", "run_in": "PBE", "as_run": ["Our DFT code calculated the vibrations at Γ by perturbation theory in PBE, for the relaxed crystal."], "in_general": "The harmonic frequencies at the zone centre of the primitive cell are calculated in the ground state's own method and magnetic order, for a metal or an insulator. They leave out the longitudinal shift, anharmonicity and the rest of the zone, so they can't show that a crystal is stable. Against 15 or more crystals' measurements, r²SCAN's and HSE06's highest frequency was typically 2 or 3% off, more if soft. Our DFT code gives the force constants, or VASP the forces on displaced atoms, from which our own scripts take them. The scripts impose the crystal's symmetry and the acoustic sum rule, and find the modes."}, "notes": ["Our DFT code calculated the vibrations at Γ by perturbation theory in PBE, for the relaxed crystal."], "structure": {"cell": {"a": 3.359, "c": 17.469}, "sites": [["Cu", "3a", 0, 0, 0], ["In", "3b", 0, 0, 0.5], ["O", "6c", 0, 0, 0.1057]], "relaxed_in": "PBE", "starting_structure": "a measured one from the Crystallography Open Database"}, "values": {"lowest_optical_vibration_at_Γ_in_cm⁻¹": 122, "highest_vibration_at_Γ_without_the_longitudinal_shift_in_cm⁻¹": 626}, "notes_on_the_results": {"notes": ["Optical vibrations at Γ in cm⁻¹, each with the element that has the largest share of its kinetic energy: 122 (×2, 68% Cu), 256 (47% Cu), 322 (×2, 100% O), 351 (×2, 84% O), 582 (76% O), 626 (100% O). In a polar crystal these are the transverse frequencies.", "Each element's frequency in cm⁻¹, if one of its atoms moved in every primitive cell, all in step, with the other atoms held, as a root mean square over sites and directions: Cu 210, In 160 and O 422. That leaves out the forces between an atom and its own copies, the nearest 3.4 Å away, so an atom that moved alone could be far faster. The root mean square of all the frequencies at Γ, with the three acoustic ones as zero, is 327 cm⁻¹."]}, "run_times": {"this_calculation": ["Our DFT code, PBE DFPT Γ-point phonons with their ground state (4 atoms, 864 k-points): 10 s on 16 vCPUs (AMD EPYC)."]}}